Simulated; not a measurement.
{"fragment": "CH3C(CH2)(CH3)N", "formula": "C4H8N", "covered_by": "N*, 20 in the cell, or 14.8 a nm²", "face": "Mo₃Si(110)", "about": "Part of a network of reactions for the thermal atomic layer deposition of Mo3Si on itself. The slab was cut from the crystal at rev-vdW-DF2's lattice (a = 4.891 Å), and is 6.7 Å thick, with its lowest 44% of atoms held and Si outermost. In rev-vdW-DF2 it had the lowest surface energy of 15 endings of 5 low-index faces that aren't polar, each in its smallest cell, at chemical potentials midway between those of the film's equilibria with its two neighbouring solids. In rev-vdW-DF2's tests of this slab with Cl, CO and an adatom, a finer k-mesh than the energies' moved an energy of adsorption by up to 0.008 eV (0.5%), a wider cell (where the site was the same) by 0.005 eV (0.3%), and more held layers by 0.05 eV (3.1%), where the percentages are of those energies' mean size.", "method": "Plane-wave PAW DFT in our DFT code. rev-vdW-DF2 made the structures and vibrations, from starts that learned potentials proposed, and r²SCAN+rVV10, optB88-vdW and RPBE are single points on those structures. optB88-vdW is close kin to rev-vdW-DF2, so their agreement shows little. RPBE has no dispersion, so it binds large fragments too weakly, to the slab and to each other. A star marks what is adsorbed. Energies are electronic, with no zero-point energy unless they say so. PET-MAD ran with D3 dispersion. The slab is Mo48Si24, with its lowest 32 atoms held, in a cell of 1.35 nm² by 25 Å, with a dipole correction. Its k-mesh is 2×2 shifted for structures and 3×3 shifted for energies, which are extrapolated from a Gaussian smearing of 0.2 eV. Each energy had a search for lower electronic states. rev-vdW-DF2's also tested for a magnet, and the other methods have spin only where it found one. In a bond or a structure the slab's atoms are marked (s) and the layer's (l), and z is from the slab's highest atom under the layer alone. Atoms count as bonded within 1.22 times the sum of their covalent radii plus 0.1 Å, and hollows of different stacking aren't told apart. Wavenumbers are with the slab held still, so by the reduced mass the stretch of a bond to one of its atoms is too low, by up to about half where that atom is much the lighter. The layer is held still too, so the stretch of a heavy atom's bond to one of its light atoms can be several times too low. The layer's copies are spectators, and whatever the equation names is added to them. Every structure has that same count, which stay whole on the slab but are arranged anew, and its energy is taken against the layer alone, as its own search arranged it, which needn't be the lowest way. What is added can squeeze the spectators into the rest of a small cell, which can cost more than on a wide face at this coverage. Only a metal atom that is added, bare or in a complex, may bond to spectators, and not if one of its ligands is their like. Any other bond to one counts as another species, and so as another step. Whether such a layer would form, or last at a process's temperature, isn't tested here.", "the_layer_alone_in_rev-vdW-DF2": {"copies_by_their_bonds": {"N to 2 Mo and 2 Si": 5, "N to 1 Mo and 1 Si": 5, "N to 4 Mo": 3, "N to 2 Mo and 1 Si": 2, "N to 4 Mo and 1 Si": 2, "N to 3 Mo and 1 Si": 2, "N to 1 Mo and 2 Si": 1}, "copies_under_a_slab_atom": 4, "it_rebuilds_the_face": "It moves atoms of the slab by up to about 1.5 Å."}, "known_errors": ["Against 9 binding energies of H, O and small molecules on Ru, Rh and Ir, derived from measurements, the mean absolute error was 0.33 eV (29% of the mean size) in rev-vdW-DF2, 0.49 (43%) in r²SCAN+rVV10, 0.33 (29%) in optB88-vdW and 0.29 (25%) in RPBE. In rev-vdW-DF2, all of them were too strong. RPBE's error is mostly that of NH₃ and two alkanes, which it binds too weakly or not at all. In rev-vdW-DF2, 7 differences between them of over 0.2 eV (0.61 on average) were 25% off, and 100% had the right sign. So rev-vdW-DF2 missed our pass mark (0.2 eV and 25%, with differences under 50% off and 85% right in sign). Trends between faces are barely tested. No measured case had a halogen, a precursor or a large ligand, or was on Mo or a compound.", "That check is of clean faces. Among spectators only two values were checked, water's binding among O on Ru and CO's barrier to burning among O on Rh (with 0.44 of a layer, against the measured 0.5), and the mean absolute error was 0.18 eV (20% of the mean size) in rev-vdW-DF2, 0.33 (37%) in r²SCAN+rVV10, 0.18 (21%) in optB88-vdW and 0.27 (30%) in RPBE. These are too few for a pass.", "A lower arrangement may exist. A fragment that is no step's reactant has seldom had such a start.", "Of 161 random states and tops on covered faces, a search twice as long from another seed found one lower by over 0.1 eV for 29 (18%), by 1.12 eV at most, and only a higher one for 25. It found one for 1 of the 2 that had none.", "In 14 random cases with no spin in the narrower cells, VASP's r²SCAN+rVV10 gave the saddles' heights over their two ends within 0.008 eV of this program's on average (1.0% of their mean size), and 0.04 eV at worst."], "search": "The learned potential PET-MAD relaxed 120 starts, and then 160 changes to the lowest. Some were set aside, as two spectators came within bonding distance (63 starts); it bonded to a spectator (10 starts); it broke up (8 starts); one of the slab's atoms left its site (7 starts). Another learned potential relaxed the lowest again. DFT relaxed 4 of the proposed structures.", "reaction": "4 CH4(g) + NH3(g) → CH3C(CH2)(CH3)N* + 5.5 H2(g)", "its_energy_eV": {"covered": {"r²SCAN+rVV10": 1.35, "optB88-vdW": 1.11, "RPBE": 3.22, "signs": "agree"}, "clean": {"rev-vdW-DF2": 2.17, "r²SCAN+rVV10": 2.62, "optB88-vdW": 2.11, "RPBE": 3.99}}, "rise_from_the_clean_face_eV": {"r²SCAN+rVV10": -1.27, "optB88-vdW": -1.0, "RPBE": -0.78, "signs": "agree"}, "in_rev-vdW-DF2": {"bonded": "C to 1 Si; N to 1 Mo and 1 Si", "bonded_on_the_clean_face": "C to 1 Si; N to 2 Mo and 1 Si", "bonds_to_the_slab_Å": {"C1–Si(s)": [1.87], "N13–Si(s)": [1.71], "N13–Mo(s)": [2.14]}, "own_bonds_Å": {"C1–C4": 1.57, "C4–C5": 1.54, "C4–C9": 1.53, "C4–N13": 1.49}, "bader_charge_e": -1.82, "bader_charges_e": {"C1": -0.72, "C4": 0.35, "C5": 0.03, "C9": 0.01, "N13": -1.53}, "work_function_eV": {"the_layer_alone": 5.17, "with_it": 4.56}, "to_the_nearest_spectators_Å": ["H12–N(l) 2.61", "N13–N(l) 2.68", "N13–N(l) 2.70"], "structure_Å": "C1 0.00 0.00 2.00; H2 -1.04 -0.05 2.38; H3 0.62 -0.55 2.73; C4 0.46 1.50 1.89; C5 -0.36 2.36 2.87; H6 -0.05 3.41 2.79; H7 -1.44 2.29 2.63; H8 -0.22 2.01 3.90; C9 1.95 1.65 2.24; H10 2.26 2.70 2.11; H11 2.12 1.36 3.29; H12 2.60 1.03 1.61; N13 0.22 2.04 0.53; Si(s) 0.05 -0.79 0.31; Mo(s) 1.44 1.73 -1.20; Si(s) -1.26 1.77 -0.29; N(l) 4.38 -0.41 0.36; N(l) -1.26 3.12 -1.43; N(l) -1.08 0.03 -0.73"}, "doubts": ["Some of these results are doubtful; see the notes after them."], "notes_on_the_results": {"doubts": ["CH3C(CH2)(CH3)N*, with the layer, moves an atom of the slab by about 1.71 Å, so it doesn't simply lie on the face as that was cut."]}, "run_times": ["a search for a fragment's layers with the learned potential PET-MAD (100 atoms): 3,204 s on 16 vCPUs (AMD EPYC).", "anneals by molecular dynamics, and relaxations with a learned potential, and not DFT (92 atoms): 135 s on one shared H100.", "relaxations with a learned potential, and not DFT, 2 runs (92 to 105 atoms): 2 s each on one shared H100.", "rev-vdW-DF2 relaxation of a slab in our DFT code, 9 runs (92 to 105 atoms): 107 to 511 s each on 16 vCPUs (AMD EPYC, Intel Xeon).", "rev-vdW-DF2 single point on a slab in our DFT code, with a search for lower electronic states, 6 runs (92 to 105 atoms): 26 to 840 s each on 16 vCPUs (AMD EPYC, Intel Xeon).", "a search for a fragment's poses with the learned potential PET-MAD (85 atoms): 591 s on 16 vCPUs (AMD EPYC).", "a search for a fragment's poses among spectators with the learned potential PET-MAD (105 atoms): 1,708 s on 16 vCPUs (AMD EPYC).", "r²SCAN+rVV10 single point on a slab in our DFT code, with a search for lower electronic states, 3 runs (92 to 105 atoms): 445 to 766 s each on 16 vCPUs (Intel Xeon).", "optB88-vdW single point on a slab in our DFT code, with a search for lower electronic states, 3 runs (92 to 105 atoms): 55 to 79 s each on 16 vCPUs (AMD EPYC).", "RPBE single point on a slab in our DFT code, with a search for lower electronic states, 3 runs (92 to 105 atoms): 68 to 120 s each on 16 vCPUs (AMD EPYC, Intel Xeon).", "rev-vdW-DF2 force constants of an adsorbate by finite differences in our DFT code, 3 runs (105 atoms): 463 to 1,092 s each on 16 vCPUs (AMD EPYC, Intel Xeon)."]}